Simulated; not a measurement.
{"formula": "C4H6Cl2N2OV", "space_group": "P-1", "property": "refractive index and optical absorption", "method": {"name": "r²SCAN+rVV10 by independent particles, moved to HSE06's gap, without excitons, local fields, phonons or spin–orbit coupling", "program": "dft", "known_error": "We have no test on magnets, and in our tests on 54 other crystals with direct gaps over 1.2 eV, it missed the refractive index measured below the gap by 3% on average."}, "notes": ["In a magnet one shift for all transitions is crude, and those within an ion's own shell, which colour many such crystals, are missing.", "The onsets share the error of HSE06's gap. In our tests on seven magnetic oxides of Ti or V, HSE06's gap was 0.9 to 2.2 eV wider than the measured one.", "Coordinates of k are in the reciprocal axes of the conventional cell.", "The remaining notes are on the crystal's structure and ground state.", "Without a U, the gap in r²SCAN+rVV10 of a compound with moments on an open d shell can be several times too narrow.", "r²SCAN+rVV10 can choose the wrong magnetic order, or give one to a crystal that really has none."], "caution": "The crystal's structure or ground state is in some doubt; see the notes after the results.", "values": {"refractive_index_at_long_wavelengths": 1.7, "electronic_permittivity": 2.9, "refractive_index_at_589_nm": 1.73, "refractive_index_at_589_nm_by_polarisation": {"at 45° from b": 1.68, "at 38° from a": 1.71, "at 51° from b": 1.79}, "birefringence_at_long_wavelengths": 0.112, "birefringence_at_589_nm": 0.113, "abbe_number": 38, "onset_of_direct_absorption_at_1_per_μm_eV": 4.13, "onset_above_band_gap_eV": 0.03, "onset_of_direct_absorption_at_10_per_μm_eV": 5.8, "direct_absorption_at_589_nm_per_μm": 0, "efficiency_of_an_ideal_solar_cell_0.5_μm_thick_by_direct_absorption_percent": 0.0}, "structure": {"cell": {"a": 6.653, "b": 7.699, "c": 8.585, "alpha": 87.04, "beta": 70.37, "gamma": 77.51}, "sites": [["V", "2i", 0.1058, 0.0668, 0.1738], ["C", "2i", 0.2333, 0.1492, 0.5859], ["C", "2i", 0.3832, 0.2459, 0.4764], ["C", "2i", 0.3751, 0.3119, 0.9076], ["C", "2i", 0.5077, 0.4172, 0.7917], ["O", "2i", 0.2939, 0.9917, 0.2483], ["N", "2i", 0.1158, 0.0703, 0.6749], ["N", "2i", 0.2667, 0.2285, -0.0006], ["H", "2i", 0.3115, 0.3881, 0.4963], ["H", "2i", 0.4129, 0.2067, 0.3488], ["H", "2i", 0.4028, 0.5125, 0.7381], ["H", "2i", 0.4165, 0.5103, 0.1457], ["H", "2i", 0.3629, 0.6699, 0.3036], ["H", "2i", 0.5383, 0.2157, 0.5001], ["Cl", "2i", 0.0727, 0.679, 0.6564], ["Cl", "2i", 0.2069, 0.8367, 0.967]], "relaxed_in": "r²SCAN+rVV10", "starting_structure": "a measured one from the Crystallography Open Database"}, "ground_state": {"method": "r²SCAN+rVV10", "program": "dft", "energy_above_hull_meV_per_atom": 262, "magnetic_order": "ferromagnetic", "kind_of_order_is_decided_in_this_method": false}, "notes_on_the_results": {"notes": ["Every transition is moved up by 1.94 eV, which makes the least direct gap 4.12 eV, as in HSE06. The band gap in HSE06 is 4.10 eV, and without phonons nothing is absorbed between the two.", "The transition across r²SCAN+rVV10's least direct gap, at a point near k = (0.05, 0.48, 0.16), is weak: its Kane energy 2|p|²/m is 0.02 eV, as a mean over polarisations. Several states lie at each end, and the Kane energy is summed over those at one end. The first transition at that point whose mean Kane energy is 1 eV or more lies 2.18 eV higher.", "Some polarisation reaches 1 per μm at 4.12 eV, and each has done so by 5.68 eV. But they don't all reach it at once until 5.85 eV.", "Up to 11 eV, the mean ε₂, smoothed by 0.1 eV, has peaks of 1.7 at 6.4 eV, 2.2 at 7.2 eV, 4.1 at 7.8 eV and 4.3 at 8.4 eV.", "The remaining notes are on the crystal's structure and ground state.", "Its volume ends 8% smaller than in the measured structure from which it began. The calculation leaves out thermal and zero-point expansion.", "The magnetic order is undecided, since the lowest states are too close to rank with confidence."]}, "run_times": {"this_property": ["HSE06 single point with band energies (32 atoms, 18 k-points, bands at 10 k-points, spin-polarised): 52 s on 16 vCPUs (AMD EPYC).", "r²SCAN+rVV10 single point with independent-particle optics (32 atoms, 96 k-points, 24-point k-mesh for the optics, 166 bands, k·p interpolation between the k-points, spin-polarised): 55 s on 16 vCPUs (AMD EPYC).", "r²SCAN+rVV10 single point with independent-particle optics (32 atoms, 96 k-points, 1 k-point for the optics, 55 empty bands, spin-polarised): 60 s on 16 vCPUs (AMD EPYC).", "Together these used 45 vCPU-minutes."]}}